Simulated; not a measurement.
{"formula": "Y2Pt3Sn5", "space_group": "Ibam", "property": "electric field gradients and quadrupole couplings", "method": {"name": "r²SCAN", "program": "dft", "known_error": "These runs use's own PAW data, which differ from the ground state's."}, "notes": ["The gradients are for atoms at rest. Vzz is the tensor's principal value of largest size. A site's number counts its element's sites in the structure's order.", "Spin–orbit coupling is left out, which can move the gradients at and beside Pt and Sn. In our tests it moved some heavy elements' by next to nothing, and Bi's in Bi₂Se₃ by over half.", "The remaining notes are on the crystal's structure and ground state.", "r²SCAN puts grey tin, the reference for Sn, about 0.1 eV per atom too far below white tin, the metal (against the real difference in Mehl et al., arXiv:2010.07168). So a metal's formation energy can be about 0.1 eV too high for each Sn atom, as our fit to measured intermetallics also finds, with a wide scatter. That changes its energy above the hull only where elemental Sn is a competing phase."], "caution": "Some of these results are doubtful; see the notes after them.", "structure": {"cell": {"a": 11.009, "b": 12.359, "c": 6.692}, "sites": [["Y", "8j", 0.2194, 0.3513, 0], ["Pt", "4a", 0, 0, 0.25], ["Pt", "8j", 0.1116, 0.6425, 0], ["Sn", "4b", 0.5, 0, 0.25], ["Sn", "8g", 0, 0.2241, 0.25], ["Sn", "8j", 0.1648, 0.0848, 0]], "relaxed_in": "r²SCAN", "starting_structure": "a guess, made by putting other elements into a known structure and scaling its cell"}, "values": {"sites": {"Y": {"Vzz_1e21_V_per_m2": -3.82, "asymmetry": 0.15}, "Pt1": {"Vzz_1e21_V_per_m2": 7.12, "asymmetry": 0.34, "Vzz_axis": "along c"}, "Pt2": {"Vzz_1e21_V_per_m2": -3.1, "asymmetry": 0.03, "Vzz_axis": "at 46° to its shortest bond (to Sn)"}, "Sn1": {"Vzz_1e21_V_per_m2": 2.82, "asymmetry": 0.65}, "Sn2": {"Vzz_1e21_V_per_m2": 10.3, "asymmetry": 0.76}, "Sn3": {"Vzz_1e21_V_per_m2": -17.1, "asymmetry": 0.62}}}, "ground_state": {"method": "r²SCAN", "program": "dft", "energy_above_hull_meV_per_atom": 140, "magnetic_order": "none"}, "notes_on_the_results": {"notes": ["By Löwdin's projections in the DFT code, Pt1's d orbitals hold 9.12 electrons, and dxy + dx²−y² − (dxz + dyz)/2 − dz² is −0.08, with z along the axis of Vzz; Pt2's d orbitals hold 9.05 electrons, and dxy + dx²−y² − (dxz + dyz)/2 − dz² is −0.05, with z along the axis of Vzz. These counts move charge from anions to cations, so they compare only between sites with like neighbours, and to about 0.03 electron. A positive imbalance makes Vzz more positive, but uneven p orbitals, which aren't counted, often outweigh it.", "The gradient at Pt1 and Pt2 is what is left of large parts that cancel.", "At Y, Sn1, Sn2 and Sn3, a coarser mesh of k-points may change the gradient by up to a quarter, or by 0.04 × 10²¹ V/m² where it is small.", "We haven't compared a gradient at Pt1 and Pt2 with measurement, so the known error doesn't cover it."]}, "run_times": {"this_property": ["r²SCAN single point with electric field gradients (20 atoms, 500 k-points): 44 s on 16 vCPUs (Intel Xeon).", "r²SCAN single point with electric field gradients on a coarser k-mesh as a check (20 atoms, 256 k-points): 2.4 min on 4 vCPUs (Intel Xeon).", "r²SCAN single point (20 atoms, 256 k-points): 51 s on 16 vCPUs (Intel Xeon).", "Together these used 35 vCPU-minutes."]}}